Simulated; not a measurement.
{"formula": "Sr2CuFeO6", "space_group": "Fm-3m", "property": "magnetic ground state among collinear orders", "method": {"name": "r²SCAN+U (U = 3 eV on Cu and 2.5 eV on Fe)", "program": "dft", "known_error": "On oxides and halides with a U in our tests, it told rightly whether a magnet has a net moment or is an antiferromagnet in 158 of 184, missed measured ordered moments by 0.3 μB on average, and gave an order to 10 of 11 that really have none. Its competing phases and elements may have used any of our builds. Put on one zero, their energies agreed within 0.13 meV per atom in nine of ten, but about one magnetic run in fifty ended in another state."}, "notes": ["The moments are spins alone, and a site's is that within a sphere whose radius is about 0.4 of its atom's shortest bond."], "caution": "Some of these results are doubtful; see the notes after them.", "structure": {"cell": {"a": 7.677}, "sites": [["Sr", "8c", 0.25, 0.25, 0.25], ["Cu", "4a", 0, 0, 0], ["Fe", "4b", 0.5, 0.5, 0.5], ["O", "24e", 0.2546, 0, 0]], "relaxed_in": "r²SCAN+U (U = 3 eV on Cu and 2.5 eV on Fe)", "starting_structure": "a calculated one from the Alexandria database"}, "values": {"magnetic_order": "antiferromagnetic", "kind_of_order_is_decided_in_this_method": true, "net_moment_μB_per_formula_unit": 0.0, "site_moments_μB": {"Cu": [0.6, -0.6], "Fe": [3.07, -3.07], "O": [0.04, -0.04]}, "list_of_orders_from_another_structure_or_filling": [{"order": "the ground state's order (spins opposed in half of the Cu–Fe pairs at 3.84 Å)", "energy_meV_per_magnetic_atom": -66}, {"order": "spins opposed in 1/3 of the Cu–Fe pairs at 3.84 Å (0.8 μB on Cu)", "energy_meV_per_magnetic_atom": -39}, {"order": "spins opposed in 2/3 of the Cu–Fe pairs at 3.84 Å", "energy_meV_per_magnetic_atom": -27}, {"order": "Cu opposed to Fe (spins opposed in all of the Cu–Fe pairs at 3.84 Å) (0.4 μB on Cu)", "energy_meV_per_magnetic_atom": -17.4}, {"order": "parallel spins (0.7 μB on Cu)", "energy_meV_per_magnetic_atom": 0}]}, "ground_state": {"method": "r²SCAN+U", "program": "dft", "energy_above_hull_meV_per_atom": 93}, "notes_on_the_results": {"notes": ["By their coarse meshes of k-points, the list's energies can be several meV off.", "The runs in the list of orders had another structure, spin state or filling of the orbitals than the ground state, so their energies don't measure the coupling of its spins.", "The crystal's relaxation began in space group I4/m with 10 atoms in the primitive cell, and ended within 0.03 Å of the higher symmetry of space group Fm-3m.", "Spins are opposed in half of the Cu–Fe pairs at 3.84 Å and in half of the Cu–Cu pairs at 5.43 Å. The spins form (111) layers 2.2 Å apart, two up and two down. The pairs that O bridges at over 140° are Cu–O–Fe at 3.84 Å (180°), half opposed.", "This is the lowest state found from 24 collinear starts. The list's distances and energies, per Cu or Fe atom, are from rougher runs with fewer k-points, on one structure close to the final one. With the two compared states relaxed and with the full k-points, this state lies 17.4 meV per Cu or Fe atom below parallel spins.", "Parallel spins gain 20 meV per Cu or Fe atom when they are relaxed from bonds that are long and short in turn from ion to ion, which the starting structure's symmetry forbids. That shifts atoms by up to 0.31 Å, and the gain includes any tilts or other moves that come with it. The comparison of the orders is with that state, and so holds a change of structure, and perhaps of the orbitals' filling, that the list's differences don't.", "In its magnetic order, a distortion shifts atoms by up to 0.01 Å, which is averaged out in the structure that is given.", "The electrons with a U may settle in several states, and this is the lowest that a search found in this cell.", "The crystal comes out as a metal with its U, which suits insulators: a U favours moments, and an order of charges or orbitals that would open a gap can be missed."]}}